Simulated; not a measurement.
{"formula": "Tl2HgNpBr8", "space_group": "P2/m", "property": "Bader charges", "method": {"name": "r²SCAN+U (U = 1 eV on Np), with Bader's analysis of the density", "program": "our DFT code", "known_error": "In our tests on over 100 crystals, our DFT code's and VASP's mean charges of an element differed by 0.01 e in the median, and by about 0.3 e at most, in perchlorates, where our DFT code's match a calculation with all the electrons."}, "notes": ["Sites are numbered by element in the order of the structure's list, and are given only where an element's atoms differ by 0.05 e or more.", "A Bader charge is not an oxidation state: in a salt it's usually smaller, and in an alloy it also counts how the atoms share the space.", "Our own script averages the atoms' charges, and gives any maximum of the density on a bond between two like atoms of a non-metal or metalloid to those atoms.", "The values leave out spin–orbit coupling.", "The remaining notes are on the crystal's structure and ground state.", "The ground state's moments on neptunium are the spins alone, without the orbital moments that spin–orbit coupling brings. The real moments on neptunium, and their order, may be quite different, or they may vanish.", "r²SCAN+U can choose the wrong magnetic order, or give one to a crystal that really has none."], "caution": "The crystal's structure or ground state is in some doubt; see the notes after the results.", "structure": {"cell": {"a": 6.965, "b": 9.418, "c": 7.095, "beta": 94.05}, "sites": [["Tl", "2i", 0, 0.2483, 0], ["Hg", "1g", 0.5, 0, 0.5], ["Np", "1h", 0.5, 0.5, 0.5], ["Br", "2m", 0.3068, 0, 0.1962], ["Br", "2n", 0.2766, 0.5, 0.1579], ["Br", "4o", 0.2688, 0.2878, 0.6332]], "relaxed_in": "r²SCAN+U (U = 1 eV on Np)", "starting_structure": "a calculated one from the Alexandria database"}, "values": {"mean_charges_e": {"Tl": 0.74, "Hg": 0.73, "Np": 2.18, "Br": -0.55}, "charges_of_unlike_sites_e": {"Br1": -0.4, "Br2": -0.6, "Br3": -0.6}, "mean_basin_volumes_Å3": {"Tl": 34.1, "Hg": 25.6, "Np": 19.7, "Br": 40.7}}, "ground_state": {"method": "r²SCAN+U", "program": "our DFT code", "energy_above_hull_meV_per_atom": 45, "magnetic_order": "ferromagnetic", "kind_of_order_is_decided_in_this_method": false}, "notes_on_the_results": {"notes": ["The basins leave out 5% of the cell, where the density is under 0.001 electrons per bohr³.", "The remaining notes are on the crystal's structure and ground state.", "The magnetic order is undecided, since the lowest states are too close to rank with confidence."]}, "run_times": {"this_property": ["Our DFT code, r²SCAN+U single point with Bader charges (12 atoms, 112 k-points, spin-polarised): 94 s on 16 vCPUs (Intel Xeon)."]}}